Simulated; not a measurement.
{"formula": "Cu2TiSe3", "space_group": "C2/m", "property": "point defect", "of": {"defect": "interstitial Se"}, "method": {"name": "r²SCAN supercell at one k-point, searched from several starting structures in PBEsol, corrected for its size, and set against HSE06's band edges", "program": "VASP 6.6.1, with our DFT code for the band edges and the permittivity, and pydefect 0.10.1 for the correction"}, "notes": ["Only its likeliest places were calculated, so a lower one may have been missed. Only the nearest neighbours are listed, so longer bonds may be left out.", "The remaining notes are on the crystal's structure and ground state.", "r²SCAN puts Cu's and Ag's filled d levels too high, so such a compound's gap is typically 0.6 to 1.1 eV too narrow, and can close."], "caution": "Some of these results are doubtful; see the notes after them.", "structure": {"cell": {"a": 18.724, "b": 3.758, "c": 6.691, "beta": 95.09}, "sites": [["Cu", "4i", 0.0418, 0, 0.1635], ["Cu", "4i", 0.2898, 0, 0.5626], ["Ti", "4i", 0.3532, 0, 0.9427], ["Se", "4i", 0.0901, 0, 0.8431], ["Se", "4i", 0.2448, 0, 0.2107], ["Se", "4i", 0.4172, 0, 0.6409]], "relaxed_in": "r²SCAN", "starting_structure": "a calculated one, made by putting other elements into a structure from the Materials Project or the Crystallography Open Database and relaxing it with the learned potential PET-OMat"}, "values": {"host_band_gap_eV": 0.84, "stable_charges": [0], "further_charges_may_be_stable": true, "transition_levels": [], "formation_energy_with_fermi_level_at_valence_band_top_eV": {"0": 2.39}, "formation_energy_with_fermi_level_in_mid_gap_eV": 2.39, "growth_for_these_energies": {"favours_the_defect": "most", "chemical_potentials_from_elements_at_0_K_eV": {"Se": -0.4}, "in_equilibrium_with": ["solid TiSe₂ from the Materials Project", "solid Cu₃TiSe₄ from OQMD"]}, "opposite_growth": {"chemical_potentials_from_elements_at_0_K_eV": {"Se": -0.69}, "in_equilibrium_with": ["elemental Cu", "solid TiSe₂ from the Materials Project"], "adds_to_formation_energy_eV": 0.29}}, "ground_state": {"method": "r²SCAN", "program": "our DFT code", "energy_above_hull_meV_per_atom": 0, "magnetic_order": "none"}, "notes_on_the_results": {"notes": ["Charges from 0 to −2 were calculated, in a supercell of 48 atoms whose images lie 10.1 Å apart. There, at one mean-value k-point, away from Γ, VASP relaxed ten defect structures with PBEsol, and then, with r²SCAN, the best at each charge that the defect held. A relaxation stops, often at its first step in the second functional, once it is predicted to gain under 4 meV more in the first or 8 meV in the second, and that gain is counted. One that runs out of steps may have up to 50 meV left. The size correction (after Kumagai and Oba) uses a static permittivity of 12 to 31 by axis, from our DFT code's perturbation theory with r²SCAN. That functional gives this crystal a direct gap of only 0.47 eV, so the permittivity is a rough one, from a coarse k-mesh that avoids the points of high symmetry.", "Aligned by the mean electrostatic potential, HSE06's valence-band top lies 0.35 eV below r²SCAN's, and its conduction-band bottom 0.16 eV above r²SCAN's, whose gap is 0.33 eV with the supercell's settings. Unless it is said below, a deep level stays put while those edges move, so its depth changes by that edge's shift.", "The defect is neutral at every Fermi level, with no level in the gap.", "At a charge of 0, it has 1 Se at 2.35 Å, 2 Cu at 2.36 to 2.70 Å and 2 Ti at 2.48 Å, and one Cu atom has moved 1.7 Å away from it.", "From its element at 0 K, whatever else that would form, it costs 0.40 eV less.", "No run was made at a positive charge, since the search stops where PBEsol shows no level of the defect's own for more holes, so such a state isn't ruled out.", "With the Fermi level at the valence-band top, the formation energy is 5.67 eV at a charge of −2. By these runs that charge is never stable, and in a larger cell the defect may not keep it."], "on_the_method": {"known_error": "This sort of defect wasn't checked systematically, but donors' levels deeper than 0.1 eV were 0.4 eV from measured ones on average, and anion vacancies' 0.6 eV; formation energies were 0.5 eV off for Schottky and Frenkel pairs, nearly all in halides, and a like calculation of neutral oxygen vacancies was 0.8 eV off."}}, "run_times": {"this_property": ["Our DFT code, r²SCAN single point (12 atoms, 36 k-points): 9 s on 4 vCPUs (Intel Xeon).", "Our DFT code, HSE06 single point with band energies (12 atoms, 80 k-points, bands at 4 k-points): 4.3 min on 16 vCPUs (AMD EPYC).", "Our DFT code, HSE06 single point (12 atoms, 80 k-points): 3.1 min on 16 vCPUs (AMD EPYC).", "Our DFT code, r²SCAN single point with band energies (12 atoms, 135 k-points, bands at 4 k-points): 23 s on 4 vCPUs (Intel Xeon).", "Our DFT code, r²SCAN DFPT permittivity and Born charges with their ground state (12 atoms, 36 k-points): 3.6 min on 16 vCPUs (AMD EPYC).", "Our DFT code, r²SCAN DFPT Γ-point phonons with their ground state (12 atoms, 36 k-points): 16 min on 16 vCPUs (AMD EPYC).", "pydefect, finite-size charge corrections, 5 runs: 3 s each on 4 vCPUs (AMD EPYC), summing to 15 s.", "Its runs, timed or not, include those on the perfect crystal, and any on an element, but not those behind its hull of competing phases."]}}